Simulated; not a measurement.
{"series": "A film of a polar (Pca2₁) fluorite-type crystal (001), 8 cation planes thick, at the polar bulk's lattice, between Re(0001) electrodes", "what_changes": "the film", "about": "These values are gathered from the members' own records, and the series may have further members that aren't given here. A pair of members is compared in the methods that have both. The methods disagree on it if two put it in opposite orders, each by more than any stated margin, and it's otherwise too close to tell if one is within that margin. Signs are counted likewise. A percentage is null where the mean size is within the margin. Agreement between methods doesn't show that they're right.", "quantities": [{"quantity": "the electron barrier with the polarisation pointing away from the electrode, where HSE06 was also run in the whole stack, in eV", "methods_and_checks": ["Each is a shorted, periodic stack at 0 K, relaxed in r²SCAN+rVV10 in VASP from one domain, with interfaces that the learned potential PET-MAD proposed. The other methods are single points on that structure. The electrodes are strained onto the film, by amounts and in cells that can differ between members. An alloy is one ordered arrangement. A stack with an electrode of pure Fe, Co or Ni has collinear spin, and any other has no spin, even if it's magnetic. A barrier is the distance from the Fermi level to the film's band edge, extrapolated to its outermost cations along the straight line of the electrostatic potential at its middle's atoms, whose slope is the field. In a polar (001) fluorite that line is fitted with a tail from each face, which falls to 31% a plane, so its field is the one that the middle would have without the faces' distortions. The values with HSE06's edges are r²SCAN+rVV10's, moved by HSE06's shift of the edge in the film's bulk, so for one bulk their changes are r²SCAN+rVV10's own. These ideal interfaces miss our marks against measured ones, which are rough, oxidised and full of defects. Our 52 barriers with HSE06's edges are a mean of 0.6 eV (28%) off, counting three that we couldn't calculate as wholly wrong, and their changes between electrodes 0.47 eV (94%), with 71% of signs right. In GaN the Fermi level always came out too near the valence band, by up to 1.2 eV. In our own tests, HSE06 in the whole stack differed from its edges alone by a mean of 0.15 eV, and by up to 0.7 (25%). An electrode twice as thick moved two stacks' barriers by up to 0.07 eV (3%), and Quantum ESPRESSO matched VASP's PBEsol barriers to a mean of 0.01 eV (under 1%). Faces of nearly the same energy can have very different barriers, and the search can miss a lower one. Between HfO₂, Hf₀.₅Zr₀.₅O₂ and ZrO₂ on one electrode, beyond the usual shift between those films, 30% of the barriers differed by over 0.25 eV (14% of their mean), and the worst by 2.5 eV, which can reverse the change on switching. So such a difference may come from the face that was found, and not from the film or electrode."], "members": [{"member": "HfO₂", "note": "Its cell has 26 Å², with an electrode strained by up to 5%.", "HSE06's edges on r²SCAN+rVV10's line-up": 1.89, "HSE06 in the whole stack": 1.82}, {"member": "Hf₀.₅Zr₀.₅O₂", "note": "Its cell has 26 Å², with an electrode strained by up to 5%.", "HSE06's edges on r²SCAN+rVV10's line-up": 1.97, "HSE06 in the whole stack": 1.98}, {"member": "ZrO₂", "note": "Its cell has 27 Å², with an electrode strained by up to 6%.", "HSE06's edges on r²SCAN+rVV10's line-up": 1.81, "HSE06 in the whole stack": 1.81}], "agreement": {"margin": 0.05, "HSE06 in the whole stack against HSE06's edges on r²SCAN+rVV10's line-up": {"on_each_member's_sign": {"agree": 3, "disagree": 0}, "on_each_pair's_order": {"agree": 2, "disagree": 0}, "mean_difference": -0.02, "mean_absolute_difference_as_percent_of_the_mean_size": 1.4, "mean_absolute_difference_in_changes_between_members_as_percent_of_their_mean_size": 50.0}}}, {"quantity": "the electron barrier with the polarisation pointing towards the electrode, where HSE06 was also run in the whole stack, in eV", "methods_and_checks": ["Each is a shorted, periodic stack at 0 K, relaxed in r²SCAN+rVV10 in VASP from one domain, with interfaces that the learned potential PET-MAD proposed. The other methods are single points on that structure. The electrodes are strained onto the film, by amounts and in cells that can differ between members. An alloy is one ordered arrangement. A stack with an electrode of pure Fe, Co or Ni has collinear spin, and any other has no spin, even if it's magnetic. A barrier is the distance from the Fermi level to the film's band edge, extrapolated to its outermost cations along the straight line of the electrostatic potential at its middle's atoms, whose slope is the field. In a polar (001) fluorite that line is fitted with a tail from each face, which falls to 31% a plane, so its field is the one that the middle would have without the faces' distortions. The values with HSE06's edges are r²SCAN+rVV10's, moved by HSE06's shift of the edge in the film's bulk, so for one bulk their changes are r²SCAN+rVV10's own. These ideal interfaces miss our marks against measured ones, which are rough, oxidised and full of defects. Our 52 barriers with HSE06's edges are a mean of 0.6 eV (28%) off, counting three that we couldn't calculate as wholly wrong, and their changes between electrodes 0.47 eV (94%), with 71% of signs right. In GaN the Fermi level always came out too near the valence band, by up to 1.2 eV. In our own tests, HSE06 in the whole stack differed from its edges alone by a mean of 0.15 eV, and by up to 0.7 (25%). An electrode twice as thick moved two stacks' barriers by up to 0.07 eV (3%), and Quantum ESPRESSO matched VASP's PBEsol barriers to a mean of 0.01 eV (under 1%). Faces of nearly the same energy can have very different barriers, and the search can miss a lower one. Between HfO₂, Hf₀.₅Zr₀.₅O₂ and ZrO₂ on one electrode, beyond the usual shift between those films, 30% of the barriers differed by over 0.25 eV (14% of their mean), and the worst by 2.5 eV, which can reverse the change on switching. So such a difference may come from the face that was found, and not from the film or electrode."], "members": [{"member": "HfO₂", "note": "Its cell has 26 Å², with an electrode strained by up to 5%.", "HSE06's edges on r²SCAN+rVV10's line-up": 3.24, "HSE06 in the whole stack": 3.3}, {"member": "Hf₀.₅Zr₀.₅O₂", "note": "Its cell has 26 Å², with an electrode strained by up to 5%.", "HSE06's edges on r²SCAN+rVV10's line-up": 2.89, "HSE06 in the whole stack": 3.0}, {"member": "ZrO₂", "note": "Its cell has 27 Å², with an electrode strained by up to 6%.", "HSE06's edges on r²SCAN+rVV10's line-up": 2.71, "HSE06 in the whole stack": 2.81}], "agreement": {"margin": 0.05, "HSE06 in the whole stack against HSE06's edges on r²SCAN+rVV10's line-up": {"on_each_member's_sign": {"agree": 3, "disagree": 0}, "on_each_pair's_order": {"agree": 3, "disagree": 0}, "mean_difference": 0.09, "mean_absolute_difference_as_percent_of_the_mean_size": 3.1, "mean_absolute_difference_in_changes_between_members_as_percent_of_their_mean_size": 9.4}}}, {"quantity": "the electron barrier at the top electrode, with the polarisation pointing towards it, with HSE06's band edges, in eV", "methods_and_checks": ["Each is a shorted, periodic stack at 0 K, relaxed in r²SCAN+rVV10 in VASP from one domain, with interfaces that the learned potential PET-MAD proposed. The other methods are single points on that structure. The electrodes are strained onto the film, by amounts and in cells that can differ between members. An alloy is one ordered arrangement. A stack with an electrode of pure Fe, Co or Ni has collinear spin, and any other has no spin, even if it's magnetic. A barrier is the distance from the Fermi level to the film's band edge, extrapolated to its outermost cations along the straight line of the electrostatic potential at its middle's atoms, whose slope is the field. In a polar (001) fluorite that line is fitted with a tail from each face, which falls to 31% a plane, so its field is the one that the middle would have without the faces' distortions. The values with HSE06's edges are r²SCAN+rVV10's, moved by HSE06's shift of the edge in the film's bulk, so for one bulk their changes are r²SCAN+rVV10's own. These ideal interfaces miss our marks against measured ones, which are rough, oxidised and full of defects. Our 52 barriers with HSE06's edges are a mean of 0.6 eV (28%) off, counting three that we couldn't calculate as wholly wrong, and their changes between electrodes 0.47 eV (94%), with 71% of signs right. In GaN the Fermi level always came out too near the valence band, by up to 1.2 eV. In our own tests, HSE06 in the whole stack differed from its edges alone by a mean of 0.15 eV, and by up to 0.7 (25%). An electrode twice as thick moved two stacks' barriers by up to 0.07 eV (3%), and Quantum ESPRESSO matched VASP's PBEsol barriers to a mean of 0.01 eV (under 1%). Faces of nearly the same energy can have very different barriers, and the search can miss a lower one. Between HfO₂, Hf₀.₅Zr₀.₅O₂ and ZrO₂ on one electrode, beyond the usual shift between those films, 30% of the barriers differed by over 0.25 eV (14% of their mean), and the worst by 2.5 eV, which can reverse the change on switching. So such a difference may come from the face that was found, and not from the film or electrode."], "members": [{"member": "HfO₂", "note": "Its cell has 26 Å², with an electrode strained by up to 5%.", "HSE06's edges on r²SCAN+rVV10's line-up": 3.24}, {"member": "Hf₀.₅Zr₀.₅O₂", "note": "Its cell has 26 Å², with an electrode strained by up to 5%.", "HSE06's edges on r²SCAN+rVV10's line-up": 2.89}, {"member": "ZrO₂", "note": "Its cell has 27 Å², with an electrode strained by up to 6%.", "HSE06's edges on r²SCAN+rVV10's line-up": 2.71}]}, {"quantity": "the electron barrier at the top electrode, with the polarisation pointing towards it, in eV", "methods_and_checks": ["Each is a shorted, periodic stack at 0 K, relaxed in r²SCAN+rVV10 in VASP from one domain, with interfaces that the learned potential PET-MAD proposed. The other methods are single points on that structure. The electrodes are strained onto the film, by amounts and in cells that can differ between members. An alloy is one ordered arrangement. A stack with an electrode of pure Fe, Co or Ni has collinear spin, and any other has no spin, even if it's magnetic. A barrier is the distance from the Fermi level to the film's band edge, extrapolated to its outermost cations along the straight line of the electrostatic potential at its middle's atoms, whose slope is the field. In a polar (001) fluorite that line is fitted with a tail from each face, which falls to 31% a plane, so its field is the one that the middle would have without the faces' distortions. These ideal interfaces miss our marks against measured ones, which are rough, oxidised and full of defects. Our 52 barriers with HSE06's edges are a mean of 0.6 eV (28%) off, counting three that we couldn't calculate as wholly wrong, and their changes between electrodes 0.47 eV (94%), with 71% of signs right. In GaN the Fermi level always came out too near the valence band, by up to 1.2 eV. In our own tests, HSE06 in the whole stack differed from its edges alone by a mean of 0.15 eV, and by up to 0.7 (25%). An electrode twice as thick moved two stacks' barriers by up to 0.07 eV (3%), and Quantum ESPRESSO matched VASP's PBEsol barriers to a mean of 0.01 eV (under 1%). Faces of nearly the same energy can have very different barriers, and the search can miss a lower one. Between HfO₂, Hf₀.₅Zr₀.₅O₂ and ZrO₂ on one electrode, beyond the usual shift between those films, 30% of the barriers differed by over 0.25 eV (14% of their mean), and the worst by 2.5 eV, which can reverse the change on switching. So such a difference may come from the face that was found, and not from the film or electrode."], "members": [{"member": "HfO₂", "note": "Its cell has 26 Å², with an electrode strained by up to 5%.", "r²SCAN+rVV10": 2.82, "PBEsol": 2.51, "LDA": 2.41, "RPBE": 2.64, "TASK": 3.36}, {"member": "Hf₀.₅Zr₀.₅O₂", "note": "Its cell has 26 Å², with an electrode strained by up to 5%.", "r²SCAN+rVV10": 2.47, "PBEsol": 2.17, "LDA": 2.1, "RPBE": 2.25, "TASK": 2.85}, {"member": "ZrO₂", "note": "Its cell has 27 Å², with an electrode strained by up to 6%.", "r²SCAN+rVV10": 2.3, "PBEsol": 2.01, "LDA": 1.96, "RPBE": 2.08, "TASK": 2.66}], "agreement": {"margin": 0.05, "all methods": {"on_each_member's_sign": {"agree": 3, "disagree": 0}, "on_each_pair's_order": {"agree": 3, "disagree": 0}}, "PBEsol against r²SCAN+rVV10": {"on_each_member's_sign": {"agree": 3, "disagree": 0}, "on_each_pair's_order": {"agree": 3, "disagree": 0}, "mean_difference": -0.3, "mean_absolute_difference_as_percent_of_the_mean_size": 11.9, "mean_absolute_difference_in_changes_between_members_as_percent_of_their_mean_size": 3.8}, "LDA against r²SCAN+rVV10": {"on_each_member's_sign": {"agree": 3, "disagree": 0}, "on_each_pair's_order": {"agree": 3, "disagree": 0}, "mean_difference": -0.373, "mean_absolute_difference_as_percent_of_the_mean_size": 14.8, "mean_absolute_difference_in_changes_between_members_as_percent_of_their_mean_size": 13.5}, "RPBE against r²SCAN+rVV10": {"on_each_member's_sign": {"agree": 3, "disagree": 0}, "on_each_pair's_order": {"agree": 3, "disagree": 0}, "mean_difference": -0.207, "mean_absolute_difference_as_percent_of_the_mean_size": 8.2, "mean_absolute_difference_in_changes_between_members_as_percent_of_their_mean_size": 7.7}, "TASK against r²SCAN+rVV10": {"on_each_member's_sign": {"agree": 3, "disagree": 0}, "on_each_pair's_order": {"agree": 3, "disagree": 0}, "mean_difference": 0.427, "mean_absolute_difference_as_percent_of_the_mean_size": 16.9, "mean_absolute_difference_in_changes_between_members_as_percent_of_their_mean_size": 34.6}}}, {"quantity": "the electron barrier at the top electrode, with the polarisation pointing away from it, with HSE06's band edges, in eV", "methods_and_checks": ["Each is a shorted, periodic stack at 0 K, relaxed in r²SCAN+rVV10 in VASP from one domain, with interfaces that the learned potential PET-MAD proposed. The other methods are single points on that structure. The electrodes are strained onto the film, by amounts and in cells that can differ between members. An alloy is one ordered arrangement. A stack with an electrode of pure Fe, Co or Ni has collinear spin, and any other has no spin, even if it's magnetic. A barrier is the distance from the Fermi level to the film's band edge, extrapolated to its outermost cations along the straight line of the electrostatic potential at its middle's atoms, whose slope is the field. In a polar (001) fluorite that line is fitted with a tail from each face, which falls to 31% a plane, so its field is the one that the middle would have without the faces' distortions. The values with HSE06's edges are r²SCAN+rVV10's, moved by HSE06's shift of the edge in the film's bulk, so for one bulk their changes are r²SCAN+rVV10's own. These ideal interfaces miss our marks against measured ones, which are rough, oxidised and full of defects. Our 52 barriers with HSE06's edges are a mean of 0.6 eV (28%) off, counting three that we couldn't calculate as wholly wrong, and their changes between electrodes 0.47 eV (94%), with 71% of signs right. In GaN the Fermi level always came out too near the valence band, by up to 1.2 eV. In our own tests, HSE06 in the whole stack differed from its edges alone by a mean of 0.15 eV, and by up to 0.7 (25%). An electrode twice as thick moved two stacks' barriers by up to 0.07 eV (3%), and Quantum ESPRESSO matched VASP's PBEsol barriers to a mean of 0.01 eV (under 1%). Faces of nearly the same energy can have very different barriers, and the search can miss a lower one. Between HfO₂, Hf₀.₅Zr₀.₅O₂ and ZrO₂ on one electrode, beyond the usual shift between those films, 30% of the barriers differed by over 0.25 eV (14% of their mean), and the worst by 2.5 eV, which can reverse the change on switching. So such a difference may come from the face that was found, and not from the film or electrode."], "members": [{"member": "HfO₂", "note": "Its cell has 26 Å², with an electrode strained by up to 5%.", "HSE06's edges on r²SCAN+rVV10's line-up": 1.89}, {"member": "Hf₀.₅Zr₀.₅O₂", "note": "Its cell has 26 Å², with an electrode strained by up to 5%.", "HSE06's edges on r²SCAN+rVV10's line-up": 1.97}, {"member": "ZrO₂", "note": "Its cell has 27 Å², with an electrode strained by up to 6%.", "HSE06's edges on r²SCAN+rVV10's line-up": 1.81}]}, {"quantity": "the electron barrier at the top electrode, with the polarisation pointing away from it, in eV", "methods_and_checks": ["Each is a shorted, periodic stack at 0 K, relaxed in r²SCAN+rVV10 in VASP from one domain, with interfaces that the learned potential PET-MAD proposed. The other methods are single points on that structure. The electrodes are strained onto the film, by amounts and in cells that can differ between members. An alloy is one ordered arrangement. A stack with an electrode of pure Fe, Co or Ni has collinear spin, and any other has no spin, even if it's magnetic. A barrier is the distance from the Fermi level to the film's band edge, extrapolated to its outermost cations along the straight line of the electrostatic potential at its middle's atoms, whose slope is the field. In a polar (001) fluorite that line is fitted with a tail from each face, which falls to 31% a plane, so its field is the one that the middle would have without the faces' distortions. These ideal interfaces miss our marks against measured ones, which are rough, oxidised and full of defects. Our 52 barriers with HSE06's edges are a mean of 0.6 eV (28%) off, counting three that we couldn't calculate as wholly wrong, and their changes between electrodes 0.47 eV (94%), with 71% of signs right. In GaN the Fermi level always came out too near the valence band, by up to 1.2 eV. In our own tests, HSE06 in the whole stack differed from its edges alone by a mean of 0.15 eV, and by up to 0.7 (25%). An electrode twice as thick moved two stacks' barriers by up to 0.07 eV (3%), and Quantum ESPRESSO matched VASP's PBEsol barriers to a mean of 0.01 eV (under 1%). Faces of nearly the same energy can have very different barriers, and the search can miss a lower one. Between HfO₂, Hf₀.₅Zr₀.₅O₂ and ZrO₂ on one electrode, beyond the usual shift between those films, 30% of the barriers differed by over 0.25 eV (14% of their mean), and the worst by 2.5 eV, which can reverse the change on switching. So such a difference may come from the face that was found, and not from the film or electrode."], "members": [{"member": "HfO₂", "note": "Its cell has 26 Å², with an electrode strained by up to 5%.", "r²SCAN+rVV10": 1.47, "PBEsol": 1.25, "LDA": 1.18, "RPBE": 1.36, "TASK": 1.91}, {"member": "Hf₀.₅Zr₀.₅O₂", "note": "Its cell has 26 Å², with an electrode strained by up to 5%.", "r²SCAN+rVV10": 1.55, "PBEsol": 1.31, "LDA": 1.27, "RPBE": 1.36, "TASK": 1.85}, {"member": "ZrO₂", "note": "Its cell has 27 Å², with an electrode strained by up to 6%.", "r²SCAN+rVV10": 1.4, "PBEsol": 1.18, "LDA": 1.15, "RPBE": 1.22, "TASK": 1.68}], "agreement": {"margin": 0.05, "all methods": {"on_each_member's_sign": {"agree": 3, "disagree": 0}}, "PBEsol against r²SCAN+rVV10": {"on_each_member's_sign": {"agree": 3, "disagree": 0}, "on_each_pair's_order": {"agree": 3, "disagree": 0}, "mean_difference": -0.227, "mean_absolute_difference_as_percent_of_the_mean_size": 15.4, "mean_absolute_difference_in_changes_between_members_as_percent_of_their_mean_size": 13.3}, "LDA against r²SCAN+rVV10": {"on_each_member's_sign": {"agree": 3, "disagree": 0}, "on_each_pair's_order": {"agree": 2, "disagree": 0}, "mean_difference": -0.273, "mean_absolute_difference_as_percent_of_the_mean_size": 18.6, "mean_absolute_difference_in_changes_between_members_as_percent_of_their_mean_size": 26.7}, "RPBE against r²SCAN+rVV10": {"on_each_member's_sign": {"agree": 3, "disagree": 0}, "on_each_pair's_order": {"agree": 2, "disagree": 0}, "mean_difference": -0.16, "mean_absolute_difference_as_percent_of_the_mean_size": 10.9, "mean_absolute_difference_in_changes_between_members_as_percent_of_their_mean_size": 53.3}, "TASK against r²SCAN+rVV10": {"on_each_member's_sign": {"agree": 3, "disagree": 0}, "on_each_pair's_order": {"agree": 2}, "mean_difference": 0.34, "mean_absolute_difference_as_percent_of_the_mean_size": 23.1, "mean_absolute_difference_in_changes_between_members_as_percent_of_their_mean_size": 106.7}}}, {"quantity": "the upward polarisation in the film's middle, as a share of the bulk's at the same strain, after relaxing from the upward state", "methods_and_checks": ["Each is a shorted, periodic stack at 0 K, relaxed in r²SCAN+rVV10 in VASP from one domain, with interfaces that the learned potential PET-MAD proposed. The other methods are single points on that structure. The electrodes are strained onto the film, by amounts and in cells that can differ between members. An alloy is one ordered arrangement. A stack with an electrode of pure Fe, Co or Ni has collinear spin, and any other has no spin, even if it's magnetic. The barriers' changes on switching also miss our mark. Eight are a mean of 0.7 eV (130%) from measured ones, which is worse than guessing no change. SrRuO₃'s screening length on BaTiO₃ is 2.1 and 3.4 times two measured ones. An electrode twice as thick moved two stacks' changes by 0.05 eV (14 and 10%). Faces of nearly the same energy can have very different barriers, and the search can miss a lower one. Between HfO₂, Hf₀.₅Zr₀.₅O₂ and ZrO₂ on one electrode, beyond the usual shift between those films, 30% of the barriers differed by over 0.25 eV (14% of their mean), and the worst by 2.5 eV, which can reverse the change on switching. So such a difference may come from the face that was found, and not from the film or electrode."], "members": [{"member": "HfO₂", "note": "Its cell has 26 Å², with an electrode strained by up to 5%.", "r²SCAN+rVV10": 1.19}, {"member": "Hf₀.₅Zr₀.₅O₂", "note": "Its cell has 26 Å², with an electrode strained by up to 5%.", "r²SCAN+rVV10": 1.12}, {"member": "ZrO₂", "note": "Its cell has 27 Å², with an electrode strained by up to 6%.", "r²SCAN+rVV10": 1.14}]}, {"quantity": "the top electrode's electron barrier with the polarisation pointing away from it, less that with it pointing towards it, in eV", "methods_and_checks": ["Each is a shorted, periodic stack at 0 K, relaxed in r²SCAN+rVV10 in VASP from one domain, with interfaces that the learned potential PET-MAD proposed. The other methods are single points on that structure. The electrodes are strained onto the film, by amounts and in cells that can differ between members. An alloy is one ordered arrangement. A stack with an electrode of pure Fe, Co or Ni has collinear spin, and any other has no spin, even if it's magnetic. A barrier is the distance from the Fermi level to the film's band edge, extrapolated to its outermost cations along the straight line of the electrostatic potential at its middle's atoms, whose slope is the field. In a polar (001) fluorite that line is fitted with a tail from each face, which falls to 31% a plane, so its field is the one that the middle would have without the faces' distortions. A cubic electrode on a perovskite starts from one registry in both polarities, and otherwise each polarity has its own lowest interfaces. A change in their bonding can outweigh the imperfect screening, and reverse the sign. The barriers' changes on switching also miss our mark. Eight are a mean of 0.7 eV (130%) from measured ones, which is worse than guessing no change. SrRuO₃'s screening length on BaTiO₃ is 2.1 and 3.4 times two measured ones. An electrode twice as thick moved two stacks' changes by 0.05 eV (14 and 10%). Faces of nearly the same energy can have very different barriers, and the search can miss a lower one. Between HfO₂, Hf₀.₅Zr₀.₅O₂ and ZrO₂ on one electrode, beyond the usual shift between those films, 30% of the barriers differed by over 0.25 eV (14% of their mean), and the worst by 2.5 eV, which can reverse the change on switching. So such a difference may come from the face that was found, and not from the film or electrode."], "members": [{"member": "HfO₂", "note": "Its cell has 26 Å², with an electrode strained by up to 5%.", "r²SCAN+rVV10": -1.35, "PBEsol": -1.26, "LDA": -1.23, "RPBE": -1.28, "TASK": -1.44}, {"member": "Hf₀.₅Zr₀.₅O₂", "note": "Its cell has 26 Å², with an electrode strained by up to 5%."}, {"member": "ZrO₂", "note": "Its cell has 27 Å², with an electrode strained by up to 6%.", "r²SCAN+rVV10": -0.9, "PBEsol": -0.83, "LDA": -0.81, "RPBE": -0.85, "TASK": -0.99}]}, {"quantity": "the top electrode's effective screening length, in Å", "methods_and_checks": ["Each is a shorted, periodic stack at 0 K, relaxed in r²SCAN+rVV10 in VASP from one domain, with interfaces that the learned potential PET-MAD proposed. The other methods are single points on that structure. The electrodes are strained onto the film, by amounts and in cells that can differ between members. An alloy is one ordered arrangement. A stack with an electrode of pure Fe, Co or Ni has collinear spin, and any other has no spin, even if it's magnetic. A barrier is the distance from the Fermi level to the film's band edge, extrapolated to its outermost cations along the straight line of the electrostatic potential at its middle's atoms, whose slope is the field. In a polar (001) fluorite that line is fitted with a tail from each face, which falls to 31% a plane, so its field is the one that the middle would have without the faces' distortions. The effective screening length is ε₀ times the barrier's change on switching, over the displacement field's. A cubic electrode on a perovskite starts from one registry in both polarities, and otherwise each polarity has its own lowest interfaces. A change in their bonding can outweigh the imperfect screening, and reverse the sign. The barriers' changes on switching also miss our mark. Eight are a mean of 0.7 eV (130%) from measured ones, which is worse than guessing no change. SrRuO₃'s screening length on BaTiO₃ is 2.1 and 3.4 times two measured ones. An electrode twice as thick moved two stacks' changes by 0.05 eV (14 and 10%). Faces of nearly the same energy can have very different barriers, and the search can miss a lower one. Between HfO₂, Hf₀.₅Zr₀.₅O₂ and ZrO₂ on one electrode, beyond the usual shift between those films, 30% of the barriers differed by over 0.25 eV (14% of their mean), and the worst by 2.5 eV, which can reverse the change on switching. So such a difference may come from the face that was found, and not from the film or electrode."], "members": [{"member": "HfO₂", "note": "Its cell has 26 Å², with an electrode strained by up to 5%.", "r²SCAN+rVV10": -0.087}, {"member": "Hf₀.₅Zr₀.₅O₂", "note": "Its cell has 26 Å², with an electrode strained by up to 5%."}, {"member": "ZrO₂", "note": "Its cell has 27 Å², with an electrode strained by up to 6%.", "r²SCAN+rVV10": -0.062}]}, {"quantity": "the field along the polarisation, in MV/cm", "methods_and_checks": ["Each is a shorted, periodic stack at 0 K, relaxed in r²SCAN+rVV10 in VASP from one domain, with interfaces that the learned potential PET-MAD proposed. The other methods are single points on that structure. The electrodes are strained onto the film, by amounts and in cells that can differ between members. An alloy is one ordered arrangement. A stack with an electrode of pure Fe, Co or Ni has collinear spin, and any other has no spin, even if it's magnetic. A barrier is the distance from the Fermi level to the film's band edge, extrapolated to its outermost cations along the straight line of the electrostatic potential at its middle's atoms, whose slope is the field. In a polar (001) fluorite that line is fitted with a tail from each face, which falls to 31% a plane, so its field is the one that the middle would have without the faces' distortions. A cubic electrode on a perovskite starts from one registry in both polarities, and otherwise each polarity has its own lowest interfaces. A change in their bonding can outweigh the imperfect screening, and reverse the sign. The barriers' changes on switching also miss our mark. Eight are a mean of 0.7 eV (130%) from measured ones, which is worse than guessing no change. SrRuO₃'s screening length on BaTiO₃ is 2.1 and 3.4 times two measured ones. An electrode twice as thick moved two stacks' changes by 0.05 eV (14 and 10%). Faces of nearly the same energy can have very different barriers, and the search can miss a lower one. Between HfO₂, Hf₀.₅Zr₀.₅O₂ and ZrO₂ on one electrode, beyond the usual shift between those films, 30% of the barriers differed by over 0.25 eV (14% of their mean), and the worst by 2.5 eV, which can reverse the change on switching. So such a difference may come from the face that was found, and not from the film or electrode."], "members": [{"member": "HfO₂", "note": "Its cell has 26 Å², with an electrode strained by up to 5%.", "r²SCAN+rVV10": 7.72, "PBEsol": 7.23, "LDA": 7.02, "RPBE": 7.31, "TASK": 8.26}, {"member": "Hf₀.₅Zr₀.₅O₂", "note": "Its cell has 26 Å², with an electrode strained by up to 5%."}, {"member": "ZrO₂", "note": "Its cell has 27 Å², with an electrode strained by up to 6%.", "r²SCAN+rVV10": 5.09, "PBEsol": 4.71, "LDA": 4.57, "RPBE": 4.84, "TASK": 5.58}]}]}